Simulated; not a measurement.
{"formula": "ZrNi5Si2", "space_group": "Immm", "property": "orbital make-up of the electronic states", "method": {"name": "r²SCAN, with Löwdin's projections of the states", "program": "our DFT code", "known_error": "In our tests on 61 crystals, our DFT code and VASP agreed within 0.05 eV on a centre and 1 point on a share nine times in ten, but another choice of orbitals often changes a share by 10 to 60% of itself, and typically moves a centre by 0.1 eV, or by 0.3 for an early metal's d and 0.7 for a metal's p."}, "notes": ["Our DFT code projects the states on free atoms' orbitals, made orthogonal by Löwdin's method, and our own script averages over energy, so counts and shares are approximate.", "A shell's centre is the mean energy of the middle 80% of its filled states, over all its element's atoms, and its marks are the means around their 10% and 90% points. Its count includes its share of the bonds, so a formally empty shell has one too.", "Energies are from the Fermi level, and states are counted down to −12 eV, or −17 for Zr 4d and Si 3p. A shell may have gaps between its marks, so its centre is a mean and needn't be a level. Weight in a distant band can pull a mark far out, and the centre too.", "Densities of states are of both spins, and are converged to about 5%, except beside narrow peaks and in dips. Those at the Fermi level are averaged over about 0.1 eV, so beside a steep edge they take in its tail.", "The rest of the states lies in shells that aren't named, such as most elements' outer s, or in no orbital, as between the atoms. Most metals' empty p shells aren't projected on, so their neighbours' counts and shares take in part of that weight."], "structure": {"cell": {"a": 3.464, "b": 6.51, "c": 8.832}, "sites": [["Zr", "2a", 0, 0, 0], ["Ni", "2d", 0.5, 0, 0.5], ["Ni", "8l", 0, 0.1909, 0.3548], ["Si", "4j", 0.5, 0, 0.2494]], "relaxed_in": "r²SCAN", "starting_structure": "a calculated one from the Alexandria database"}, "values": {"filled_shells": {"Zr 4d": {"electrons_per_atom": 3.1, "centre_eV": -2.84, "lower_mark_eV": -6.5, "upper_mark_eV": -0.6}, "Ni 3d": {"electrons_per_atom": 8.9, "centre_eV": -2.42, "lower_mark_eV": -4.2, "upper_mark_eV": -1.0}, "Si 3p": {"electrons_per_atom": 3.1, "centre_eV": -4.61, "lower_mark_eV": -6.7, "upper_mark_eV": -1.7}}, "states_at_the_fermi_level_per_eV_per_atom": 0.63, "mean_states_per_eV_per_atom_in_ranges_from_the_fermi_level": {"−1.5 to 0 eV": 0.97, "−0.3 to 0 eV": 0.53, "0 to 0.3 eV": 0.79, "0 to 1.5 eV": 0.56}, "shares_at_the_fermi_level_percent": {"Ni 3d": 67, "Zr 4d": 13, "Si 3p": 12, "the rest": 8}, "states_at_the_fermi_level_per_eV_per_atom_of_its_element": {"Zr 4d": 0.67, "Ni 3d": 0.68, "Si 3p": 0.29}}, "ground_state": {"method": "r²SCAN", "program": "our DFT code", "energy_above_hull_meV_per_atom": 104, "magnetic_order": "none"}, "notes_on_the_results": {"notes": ["Within 1.5 eV of the Fermi level the density of states, per eV and atom and averaged over about 0.1 eV, is highest (1.95) at −1.30 eV. Within 1.5 eV of the Fermi level it is lowest (0.29) at the upper end of that range."]}, "run_times": {"this_property": ["Our DFT code, r²SCAN single point with density of states (8 atoms, 12×12×12 k-mesh, 21×21×21 k-mesh for the density of states): 45 s on 16 vCPUs (Intel Xeon)."]}}